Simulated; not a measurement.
{"formula": "C10H5BrCl2N2", "space_group": "P2_1", "property": "band gap", "method": {"name": "HSE06, without phonons or spin–orbit coupling, but for the values that name the coupling", "program": "dft", "known_error": "In our tests on crystals of molecules or rare-gas atoms, HSE06's gap was 2 to 4.6 eV narrower than our G₀W₀'s and 3.8 narrower than one measured band gap, though 0.3 above one edge of absorption."}, "notes": ["Coordinates of k are in the reciprocal axes of the conventional cell."], "values": {"band_gap_eV": 4.43, "gap_type": "direct", "valence_top_at": "zone-boundary point k = (0, 0, 0.5)", "conduction_bottom_at": "zone-boundary point k = (0, 0, 0.5)", "least_direct_gap_eV": 4.43, "band_gap_with_spin_orbit_eV": 4.42}, "structure": {"cell": {"a": 7.316, "b": 7.191, "c": 10.167, "beta": 106.75}, "sites": [["C", "2a", 0.0183, 0.0082, 0.2314], ["C", "2a", 0.0406, 0.6788, 0.2027], ["C", "2a", 0.1226, 0.8436, 0.2636], ["C", "2a", 0.1434, 0.1894, 0.8861], ["C", "2a", 0.1643, 0.5, 0.8585], ["C", "2a", 0.3174, 0.8413, 0.3612], ["C", "2a", 0.3429, 0.3287, 0.5927], ["C", "2a", 0.3472, 0.8476, 0.5032], ["C", "2a", 0.4654, 0.3401, 0.4107], ["C", "2a", 0.4775, 0.83, 0.3134], ["H", "2a", 0.0786, 0.1387, 0.2771], ["H", "2a", 0.1151, 0.5473, 0.2247], ["H", "2a", 0.2516, 0.6241, 0.8838], ["H", "2a", 0.2154, 0.3226, 0.6265], ["H", "2a", 0.4625, 0.8241, 0.2044], ["N", "2a", 0.246, 0.3421, 0.9169], ["N", "2a", 0.3144, 0.3333, 0.4569], ["Br", "2a", 0.1379, 0.8614, 0.5752], ["Cl", "2a", 0.2524, 0.9855, 0.9617], ["Cl", "2a", 0.4217, 0.3365, 0.2341]], "relaxed_in": "r²SCAN+rVV10", "starting_structure": "a measured one from the Crystallography Open Database"}, "ground_state": {"method": "r²SCAN+rVV10", "program": "dft", "energy_above_hull_meV_per_atom": 307, "band_gap_eV": 3.62, "magnetic_order": "none"}, "notes_on_the_results": {"notes": ["The valence bands are as high at Γ, to within 0.01 eV.", "The gap with spin–orbit coupling is HSE06's, less the 0.01 eV that the coupling takes from the gap in r²SCAN on this structure."]}, "run_times": {"this_property": ["HSE06 single point with band energies (40 atoms, 12 k-points, bands at 6 k-points): 27 s on 16 vCPUs (AMD EPYC).", "r²SCAN single point (40 atoms, 24 k-points): 21 s on 4 vCPUs (AMD EPYC).", "r²SCAN single point (40 atoms, 72 k-points): 16 s on 16 vCPUs (AMD EPYC).", "r²SCAN single point with band energies, 2 runs (40 atoms, 24 k-points): 14 s (bands at 21 k-points) and 25 s (bands at 56 k-points) on 16 vCPUs (AMD EPYC).", "r²SCAN+SOC single point with band energies (40 atoms, 24 k-points, with a search for the band edges over many further k-points): 2.0 min on 16 vCPUs (AMD EPYC).", "Together these used 55 vCPU-minutes.", "Of these, the runs added for a study of the band edges with spin–orbit coupling (methods run: r²SCAN, r²SCAN+SOC) used 48 vCPU-minutes.", "A calculation may also rest on runs that weren't added for it."]}}